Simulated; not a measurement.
{"formula": "NaAgCdSe2", "space_group": "P3m1", "property": "relaxed structure and formation energy", "method": {"name": "r²SCAN+rVV10", "program": "dft"}, "notes": ["A learned potential took the relaxation's first steps, and DFT finished it. No distortion of lower symmetry was looked for, except any that an order of spins or orbitals brings, so the crystal may be unstable against one.", "The hull is built from a list of measured and predicted phases of these elements, in the same method. Most of those were relaxed by a learned potential and then loosely by DFT, which in a few left the potential's cell as it was.", "In our tests the cohesive energies of 22 transition metals missed by 0.4 eV per atom on average, and a compound carries its elements' errors in proportion.", "A label such as Se1 counts that element's sites, in the structure's order.", "The formation energy is relative to bcc Na, fcc Ag, hcp Cd and trigonal Se.", "Our list of phases has no other structure of this formula, so none was compared.", "r²SCAN+rVV10 puts Cu's and Ag's filled d levels too high, so such a compound's gap is typically 0.6 to 1.1 eV too narrow, and can close."], "caution": "Some of these results are doubtful; see the notes after them.", "values": {"formation_energy_eV_per_atom": -0.717, "energy_above_hull_meV_per_atom": 13, "cohesive_energy_eV_per_atom": 2.92, "band_gap_eV": 0.26, "gap_is_direct": true, "least_direct_gap_eV": 0.26, "density_g_per_cm3": 5.66, "volume_Å3_per_atom": 23.54, "magnetic_order": "none", "dimensions_of_bonding": 3, "is_polar": true, "nearest_neighbours_Å": {"Ag–Se": 2.65, "Cd–Se": 2.69, "Na–Se": 2.95}, "neighbours": {"Na": "6 Se (3 at 2.95 and 3 at 3.13 Å) [NaSe₆ octahedron, angles 88 to 95°]", "Ag": "4 Se (3 at 2.65 and 1 at 2.91 Å) and 3 Cd at 3.11 Å [AgSe₄ tetrahedron]", "Cd": "4 Se (1 at 2.69 and 3 at 2.74 Å) and 3 Ag at 3.11 Å [CdSe₄ tetrahedron, angles 105 to 113°]", "Se1": "3 Cd at 2.74 Å, 1 Ag at 2.91 Å and 3 Na at 3.13 Å", "Se2": "3 Ag at 2.65 Å, 1 Cd at 2.69 Å and 3 Na at 2.95 Å"}, "shortest_distances_of_other_pairs_Å": {"Na–Ag": 3.48, "Na–Cd": 3.88}, "lowest_mixture_of_other_formulas": [{"formula": "NaAgSe", "space_group": "Pnma", "share_of_atoms": 0.6, "formation_energy_eV_per_atom": -0.733, "structure_is_from": "OQMD"}, {"formula": "CdSe", "space_group": "P6_3mc", "share_of_atoms": 0.4, "formation_energy_eV_per_atom": -0.726, "structure_is_from": "the Materials Project"}], "energy_above_that_mixture_meV_per_atom": 13}, "structure": {"cell": {"a": 4.348, "c": 7.191}, "sites": [["Na", "1a", 0, 0, 0], ["Ag", "1b", "1/3", "2/3", 0.335], ["Cd", "1c", "2/3", "1/3", 0.5892], ["Se", "1b", "1/3", "2/3", 0.7402], ["Se", "1c", "2/3", "1/3", 0.2157]], "relaxed_in": "r²SCAN+rVV10", "before_relaxation": {"source": "a calculated one, made by putting other elements into a structure from the Materials Project or the Crystallography Open Database and relaxing it with the learned potential PET-OMat", "space_group": "P3m1", "cell": {"a": 4.406, "c": 7.462}, "sites": [["Na", "1a", 0, 0, 0], ["Ag", "1b", "1/3", "2/3", 0.3245], ["Cd", "1c", "2/3", "1/3", 0.5841], ["Se", "1b", "1/3", "2/3", 0.7287], ["Se", "1c", "2/3", "1/3", 0.2186]]}}, "notes_on_the_results": {"notes": ["With a gap as narrow as this crystal's, r²SCAN+rVV10 can put the wrong valley lowest, as it does in Ge.", "Through its 6 Se, Na shares edges with 6 Na, 3 Ag and 3 Cd, and corners with 6 Ag and 6 Cd. Through its 4 Se, Ag shares edges with 3 Na and 3 Cd, and corners with 6 Na and 6 Ag (Ag–Se–Ag 110°). Through its 4 Se, Cd shares edges with 3 Na and 3 Ag, and corners with 6 Na and 6 Cd (Cd–Se–Cd 105°).", "No moments survive from a start with parallel spins.", "The band gap is direct, at Γ."], "on_the_method": {"known_error": "On compounds with a large volume per atom in our tests, it missed measured formation enthalpies by 0.06 eV per atom and volumes by 1.7% on average. Its competing phases and elements may have used any of our builds. Put on one zero, their energies agreed within 0.13 meV per atom in nine of ten, but about one magnetic run in fifty ended in another state."}}, "run_times": {"relaxation_and_ground_state": ["r²SCAN+rVV10 single point, 5 runs (5 atoms): from 8 s (144 k-points, light settings) to 16 s (576 k-points) on 4 vCPUs (Intel Xeon), summing to 62 s.", "r²SCAN+rVV10 relaxation (5 atoms, 196 k-points, 6 steps): 22 s on 4 vCPUs (Intel Xeon).", "r²SCAN+rVV10 single point with band energies, 2 runs (5 atoms, 240 k-points): 9 s (bands at 3 k-points) and 22 s (bands at 139 k-points) on 4 vCPUs (Intel Xeon).", "Together these used 7.7 vCPU-minutes."]}}